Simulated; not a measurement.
{"formula": "BaPbF6", "space_group": "R-3m", "property": "orbital make-up of the electronic states", "method": {"name": "r²SCAN, with Löwdin's projections of the states", "program": "our DFT code", "known_error": "In our tests on 61 crystals, our DFT code and VASP agreed within 0.05 eV on a centre and 1 point on a share nine times in ten, but another choice of orbitals often changes a share by 10 to 60% of itself, and typically moves a centre by 0.1 eV, or by 0.3 for an early metal's d and 0.7 for a metal's p."}, "notes": ["Our DFT code projects the states on free atoms' orbitals, made orthogonal by Löwdin's method, and our own script averages over energy, so counts and shares are approximate.", "A shell's centre is the mean energy of the middle 80% of its filled states, over all its element's atoms, and its marks are the means around their 10% and 90% points. Its count includes its share of the bonds, so a formally empty shell has one too.", "What a shell has below the lowest energy that is counted, as in the 2s bands of N, O and F, is left out, so its count can be short.", "Energies are from the valence-band top, and states are counted down to −12 eV, or −17 for Ba 5p and Pb 6s. A shell may have gaps between its marks, so its centre is a mean and needn't be a level. Weight in a distant band can pull a mark far out, and the centre too.", "The shares of the highest filled and the lowest empty state are means over any states that are degenerate with them. Those within 0.3 eV can differ, since a flatter band nearby can outweigh that state.", "The rest of the states lies in shells that aren't named, such as most elements' outer s, or in no orbital, as between the atoms. Most metals' empty p shells aren't projected on, so their neighbours' counts and shares take in part of that weight.", "The empty d shell of Ba is projected on for the shares, and not for the counts.", "The d shell of Ba is wide enough to take in part of the neighbours' states, so its weight in the filled states can be too high.", "These states are calculated without spin–orbit coupling, which would split Ba 5p and Pb 6p.", "The remaining notes are on the crystal's structure and ground state.", "A real form can lie above another if it is made at high pressure or temperature. DFT can also misrank two forms, as r²SCAN puts rutile above anatase, and hcp Co above bcc.", "The gap of a halide in r²SCAN is typically 25 to 35% too narrow, by our tests."], "caution": "The crystal's structure or ground state is in some doubt; see the notes after the results.", "structure": {"cell": {"a": 7.607, "c": 7.592}, "sites": [["Ba", "3a", 0, 0, 0], ["Pb", "3b", 0, 0, 0.5], ["F", "18h", 0.1213, 0.8787, 0.674]], "relaxed_in": "r²SCAN", "starting_structure": "a calculated one from the Materials Project"}, "values": {"filled_shells": {"Ba 5p": {"electrons_per_atom": 6.0, "centre_eV": -8.42, "lower_mark_eV": -8.5, "upper_mark_eV": -7.7}, "Pb 6s": {"electrons_per_atom": 0.8, "centre_eV": -5.82, "lower_mark_eV": -6.0, "upper_mark_eV": -5.7}, "Pb 6p": {"electrons_per_atom": 0.7, "centre_eV": -2.66, "lower_mark_eV": -3.1, "upper_mark_eV": -1.7}, "F 2p": {"electrons_per_atom": 5.6, "centre_eV": -1.25, "lower_mark_eV": -3.1, "upper_mark_eV": -0.4}}, "shares_within_0.3_eV_of_the_valence_band_top_percent": {"F 2p": 99, "the rest": 1}, "shares_within_0.3_eV_of_the_conduction_band_bottom_percent": {"Pb 6s": 41, "F 2p": 37, "the rest": 22}, "shares_of_the_highest_filled_state_percent": {"F 2p": 100}, "shares_of_the_lowest_empty_state_percent": {"Pb 6s": 39, "F 2p": 34, "the rest": 27}}, "ground_state": {"method": "r²SCAN", "program": "our DFT code", "energy_above_hull_meV_per_atom": 12, "magnetic_order": "none"}, "notes_on_the_results": {"notes": ["The highest energy at which Ba 5p holds most of the states is −8.24 eV, and the next band begins 2.15 eV above that.", "The remaining notes are on the crystal's structure and ground state.", "The crystal lies 12 meV per atom above another structure of this formula, one built by analogy with a form of BaSnF₆, in space group R-3."]}, "run_times": {"this_property": ["Our DFT code, r²SCAN single point with density of states, 2 runs (8 atoms, 5×5×5 k-mesh, 11×11×11 k-mesh for the density of states): 7 s each on 16 vCPUs (AMD EPYC).", "Of these, the runs added for the analysis of the shells (methods run: r²SCAN) used 1.9 vCPU-minutes.", "Of these, the runs added for the analysis of the band edges (methods run: r²SCAN) used 1.9 vCPU-minutes.", "A calculation may also rest on runs that weren't added for it."]}}